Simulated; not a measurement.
{"formula": "VSe2", "space_group": "R-3m", "property": "magnetic ground state among collinear orders", "method": {"name": "r²SCAN+rVV10", "program": "dft", "known_error": "On metals of V to Ni other than oxides and halides in our tests, it told rightly whether a magnet has a net moment or is an antiferromagnet in 82 of 96, made strong magnets' net moments 14% too large on average, and gave moments to 13 of 22 that have no magnetic order. Its competing phases and elements may have used any of our builds. Put on one zero, their energies agreed within 0.13 meV per atom in nine of ten, but about one magnetic run in fifty ended in another state."}, "notes": ["The moments are spins alone, and a site's is that within a sphere whose radius is about 0.4 of its atom's shortest bond.", "The polarisation is averaged over about 0.1 eV.", "Moments that are too large can reverse the polarisation's sign, as they do in iron.", "In our tests, without rVV10, r²SCAN made most magnetic metals' net moments too large, a few by over half. A weak moment can be several times too large, and even a large one may not be real.", "Without a U, r²SCAN+rVV10 can turn an insulating sulfide or selenide with moments into a metal, as r²SCAN did GaV₄S₈ in our tests, though most such metals had no gap in HSE06 either."], "caution": "Some of these results are doubtful; see the notes after them.", "structure": {"cell": {"a": 3.397, "c": 18.897}, "sites": [["V", "3a", 0, 0, 0], ["Se", "6c", 0, 0, 0.252]], "relaxed_in": "r²SCAN+rVV10", "starting_structure": "a calculated one from the Alexandria database"}, "values": {"magnetic_order": "ferromagnetic", "kind_of_order_is_decided_in_this_method": false, "net_moment_μB_per_formula_unit": 1.08, "magnetisation_T": 0.2, "site_moments_μB": {"V": 1.23, "Se": -0.13}, "spin_polarisation_at_fermi_level_percent": 82, "list_of_orders": [{"order": "parallel spins", "energy_meV_per_magnetic_atom": 0}, {"order": "spins opposed in none of the V–V pairs at 3.40 Å and all at 6.60 Å", "energy_meV_per_magnetic_atom": 3.1}, {"order": "spins opposed in 2/3 of the V–V pairs at 3.40 Å and 1/3 at 6.60 Å", "energy_meV_per_magnetic_atom": 37}, {"order": "spins opposed in 2/3 of the V–V pairs at 3.40 Å and 2/3 at 6.60 Å", "energy_meV_per_magnetic_atom": 38}]}, "ground_state": {"method": "r²SCAN+rVV10", "program": "dft", "energy_above_hull_meV_per_atom": 17}, "notes_on_the_results": {"notes": ["By their coarse meshes of k-points, the list's energies can be several meV off.", "Another structure of this formula, one built by analogy with a form of TaSe₂, in space group R3m, lies 11 meV per atom below the crystal.", "Another structure of this formula, one from the Materials Project in space group P-3m1, lies 6 meV per atom below the crystal.", "The magnetic order is undecided, since the lowest states are too close to rank with confidence. One of them has opposed spins and no net moment, and the values are for another.", "This is the lowest state found from 13 collinear starts. The list's distances and energies, per V, are from rougher runs with fewer k-points, on the structure relaxed from parallel spins. With the two compared states relaxed and with the full k-points, the best other state of short period lies 2.7 meV per V higher. An order that turns over less often, as with two layers up and two down, or unevenly, as with one spin in four, lies closer to parallel spins, at +1.3 meV per V with the full k-points, but isn't counted as the best other state. The list leaves out further states, from +40 up."]}}